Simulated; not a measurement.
{"material": "Ti(0001) on NiSi₂(110) (fluorite structure)", "family": "metal films on ceramics with which they would react", "design": {"metal": "Ti(0001)", "substrate": "NiSi2(110)"}, "interface": "Ti(0001) on NiSi₂(110) (fluorite structure)", "metal_structure": "hcp", "model": "A clean film on a clean face, at 0 K. It is strained to a common cell with at least six of its atoms to a layer, and never to a smaller one or a multiple of that, even where the two lattices match, so it usually meets the face at many different sites. The work of adhesion is the work to part them, or twice the metal's surface energy if that is less. The contact angle follows from it by the Young–Dupré equation.", "method": "r²SCAN+rVV10 with PAW at 450 eV, in the DFT code. The learned potential PET-MAD searched for the face's reconstruction and the film's placing, and DFT relaxed the lowest that it found, with the ceramic's lower half held and the film's outer layers rigid. There is no dipole correction. Each material's crystal and surface energy, and an insulator's band edges, were calculated once beforehand, and aren't among this design's timed runs.", "check_against_measurements": {"summary": "This method failed its check. On 45 pairs that would react, changes in the work of adhesion were 1.3 J/m² from those of liquid drops, mostly read at second hand, where 0.45 was allowed and predicting none gives 0.94. Under half of the large changes had the right sign. The drops' works were divided by 0.78, for temperature. A real drop lies on the products of its reaction, while this film lies on the unreacted crystal. The angle was not scored, and the height and any barrier are unchecked.", "properties": {}}, "work_of_adhesion_J_per_m2": 4.25, "work_to_part_J_per_m2": 4.25, "work_to_part_before_sides_relax_J_per_m2": 4.71, "work_to_part_by_PET_MAD_J_per_m2": 3.76, "given_back_as_sides_relax_J_per_m2": {"film": 0.14, "ceramic": 0.33}, "contact_angle_degrees": 40, "metal_surface_energy_J_per_m2": 2.4, "ceramic_surface_energy_mean_of_both_faces_J_per_m2": 1.48, "first_layer_above_highest_ceramic_atom_angstrom": 2.07, "first_layer_to_nearest_ceramic_atom": {"Ti–Ni": {"least_angstrom": 2.54, "mean_angstrom": 2.88, "film_atoms": 11, "film_atoms_near_the_least": 8, "near_means_within_angstrom": 0.35}, "Ti–Si": {"least_angstrom": 2.45, "mean_angstrom": 2.61, "film_atoms": 11, "film_atoms_near_the_least": 9, "near_means_within_angstrom": 0.35}}, "in_the_top_angstrom_of_a_cell_of_the_bare_face": "2 Si and 1 Ni", "area_angstrom2": 81.8, "film_principal_strains": [0.0331, -0.0311], "angle_as_laid_between_film_shortest_in_plane_bond_and_face_shortest_repeat_degrees": 19.5, "k_mesh": [4, 3, 1], "crystals": ["NiSi₂ is indexed in Fm-3m, with a = 5.376 Å, as DFT relaxed it. It started from the Crystallography Open Database's entry 1537763, which PET-MAD relaxed first."], "structure_relaxed_by_PET_MAD": {"cell_angstrom": [[7.603, 0.0, 0.0], [0.0, 10.752, 0.0], [0.0, 0.0, 27.83]], "elements": ["Ni", "Ni", "Ni", "Ni", "Si", "Si", "Si", "Si", "Si", "Si", "Si", "Si", "Ni", "Ni", "Ni", "Ni", "Si", "Si", "Si", "Si", "Si", "Si", "Si", "Si", "Ni", "Ni", "Ni", "Ni", "Si", "Si", "Si", "Si", "Si", "Si", "Si", "Si", "Ni", "Ni", "Ni", "Ni", "Si", "Si", "Si", "Si", "Si", "Si", "Si", "Si", "Ni", "Ni", "Ni", "Ni", "Si", "Si", "Si", "Si", "Si", "Si", "Si", "Si", "Ti", "Ti", "Ti", "Ti", "Ti", "Ti", "Ti", "Ti", "Ti", "Ti", "Ti", "Ti", "Ti", "Ti", "Ti", "Ti", "Ti", "Ti", "Ti", "Ti", "Ti", "Ti", "Ti", "Ti", "Ti", "Ti", "Ti", "Ti", "Ti", "Ti", "Ti", "Ti", "Ti", "Ti", "Ti", "Ti", "Ti", "Ti", "Ti", "Ti", "Ti", "Ti", "Ti", "Ti"], "positions_angstrom": [[1.898, 2.687, 5.594], [1.898, 8.063, 5.594], [5.7, 2.687, 5.594], [5.7, 8.063, 5.594], [7.601, 1.258, 5.5], [7.601, 6.635, 5.5], [3.799, 1.258, 5.5], [3.799, 6.635, 5.5], [7.601, 4.116, 5.5], [7.601, 9.492, 5.5], [3.799, 4.116, 5.5], [3.799, 9.492, 5.5], [0.001, 10.752, 7.509], [0.001, 5.376, 7.509], [3.803, 10.752, 7.509], [3.803, 5.376, 7.509], [1.901, 4.031, 7.402], [1.901, 9.407, 7.402], [5.703, 4.031, 7.402], [5.703, 9.407, 7.402], [1.901, 1.345, 7.402], [1.901, 6.721, 7.402], [5.703, 1.345, 7.402], [5.703, 6.721, 7.402], [1.901, 2.688, 9.35], [1.901, 8.064, 9.35], [5.702, 2.688, 9.35], [5.702, 8.064, 9.35], [0.0, 1.344, 9.35], [0.0, 6.72, 9.35], [3.802, 1.344, 9.35], [3.802, 6.72, 9.35], [0.0, 4.032, 9.35], [0.0, 9.408, 9.35], [3.802, 4.032, 9.35], [3.802, 9.408, 9.35], [-0.004, -0.008, 11.289], [-0.006, 5.397, 11.22], [3.802, 0.003, 11.28], [3.803, 5.356, 11.226], [1.921, 4.034, 11.236], [1.862, 9.391, 11.283], [5.757, 4.027, 11.223], [5.652, 9.369, 11.307], [1.938, 1.365, 11.289], [1.876, 6.722, 11.24], [5.748, 1.372, 11.295], [5.649, 6.722, 11.224], [2.155, 2.756, 13.131], [1.62, 8.015, 13.123], [6.091, 2.767, 13.109], [5.314, 7.954, 13.129], [0.328, 1.373, 13.27], [-0.302, 6.794, 13.133], [3.996, 1.228, 13.27], [3.419, 6.389, 13.277], [0.336, 4.348, 13.258], [-0.231, 9.545, 13.297], [4.111, 3.953, 13.125], [3.477, 9.363, 13.259], [4.861, 2.515, 15.372], [2.204, 1.366, 15.364], [7.07, 0.418, 15.446], [5.745, 5.36, 15.003], [2.865, 4.442, 15.286], [7.756, 3.188, 15.421], [6.588, 8.235, 15.404], [3.709, 7.567, 15.418], [8.607, 6.263, 15.279], [4.419, 10.32, 15.389], [1.647, 9.364, 15.356], [6.021, 3.73, 17.567], [3.235, 2.717, 17.632], [8.146, 1.685, 17.712], [6.722, 6.525, 17.55], [4.01, 5.639, 17.529], [1.215, 4.65, 17.645], [7.478, 9.54, 17.699], [4.764, 8.636, 17.675], [1.875, 7.557, 17.594], [5.372, 0.833, 17.681], [2.645, 10.478, 17.657], [5.034, 2.455, 20.016], [2.269, 1.478, 20.016], [7.108, 0.5, 20.016], [5.725, 5.388, 20.016], [2.96, 4.41, 20.016], [7.799, 3.433, 20.016], [6.416, 8.32, 20.016], [3.652, 7.343, 20.016], [8.49, 6.365, 20.016], [4.343, 10.275, 20.016], [1.578, 9.298, 20.016], [6.186, 3.758, 22.33], [3.421, 2.781, 22.33], [8.26, 1.804, 22.33], [6.877, 6.691, 22.33], [4.112, 5.714, 22.33], [1.348, 4.736, 22.33], [7.568, 9.624, 22.33], [4.804, 8.646, 22.33], [2.039, 7.668, 22.33], [5.495, 0.826, 22.33], [2.73, 10.601, 22.33]]}, "structure_relaxed_by_DFT": {"cell_angstrom": [[7.603, 0.0, 0.0], [0.0, 10.752, 0.0], [0.0, 0.0, 27.83]], "elements": ["Ni", "Ni", "Ni", "Ni", "Si", "Si", "Si", "Si", "Si", "Si", "Si", "Si", "Ni", "Ni", "Ni", "Ni", "Si", "Si", "Si", "Si", "Si", "Si", "Si", "Si", "Ni", "Ni", "Ni", "Ni", "Si", "Si", "Si", "Si", "Si", "Si", "Si", "Si", "Ni", "Ni", "Ni", "Ni", "Si", "Si", "Si", "Si", "Si", "Si", "Si", "Si", "Ni", "Ni", "Ni", "Ni", "Si", "Si", "Si", "Si", "Si", "Si", "Si", "Si", "Ti", "Ti", "Ti", "Ti", "Ti", "Ti", "Ti", "Ti", "Ti", "Ti", "Ti", "Ti", "Ti", "Ti", "Ti", "Ti", "Ti", "Ti", "Ti", "Ti", "Ti", "Ti", "Ti", "Ti", "Ti", "Ti", "Ti", "Ti", "Ti", "Ti", "Ti", "Ti", "Ti", "Ti", "Ti", "Ti", "Ti", "Ti", "Ti", "Ti", "Ti", "Ti", "Ti", "Ti"], "positions_angstrom": [[1.898, 2.687, 5.594], [1.898, 8.063, 5.594], [5.7, 2.687, 5.594], [5.7, 8.063, 5.594], [7.601, 1.258, 5.5], [7.601, 6.635, 5.5], [3.799, 1.258, 5.5], [3.799, 6.635, 5.5], [7.601, 4.116, 5.5], [7.601, 9.492, 5.5], [3.799, 4.116, 5.5], [3.799, 9.492, 5.5], [0.001, 10.752, 7.509], [0.001, 5.376, 7.509], [3.803, 10.752, 7.509], [3.803, 5.376, 7.509], [1.901, 4.031, 7.402], [1.901, 9.407, 7.402], [5.703, 4.031, 7.402], [5.703, 9.407, 7.402], [1.901, 1.345, 7.402], [1.901, 6.721, 7.402], [5.703, 1.345, 7.402], [5.703, 6.721, 7.402], [1.901, 2.688, 9.35], [1.901, 8.064, 9.35], [5.702, 2.688, 9.35], [5.702, 8.064, 9.35], [0.0, 1.344, 9.35], [0.0, 6.72, 9.35], [3.802, 1.344, 9.35], [3.802, 6.72, 9.35], [0.0, 4.032, 9.35], [0.0, 9.408, 9.35], [3.802, 4.032, 9.35], [3.802, 9.408, 9.35], [-0.001, -0.001, 11.27], [-0.009, 5.396, 11.22], [3.801, -0.012, 11.267], [3.808, 5.354, 11.215], [1.921, 4.032, 11.224], [1.851, 9.379, 11.282], [5.766, 4.024, 11.21], [5.655, 9.368, 11.279], [1.945, 1.363, 11.275], [1.876, 6.72, 11.236], [5.751, 1.368, 11.266], [5.642, 6.721, 11.211], [2.194, 2.747, 13.114], [1.593, 8.0, 13.136], [6.078, 2.755, 13.092], [5.33, 7.966, 13.108], [0.325, 1.416, 13.209], [-0.317, 6.771, 13.106], [4.009, 1.215, 13.214], [3.463, 6.416, 13.233], [0.341, 4.312, 13.223], [-0.219, 9.55, 13.226], [4.118, 3.968, 13.083], [3.481, 9.322, 13.206], [4.835, 2.525, 15.298], [2.192, 1.352, 15.324], [7.054, 0.429, 15.37], [5.713, 5.37, 15.012], [2.846, 4.459, 15.24], [7.76, 3.187, 15.392], [6.59, 8.279, 15.332], [3.689, 7.569, 15.385], [8.56, 6.24, 15.274], [4.41, 10.347, 15.336], [1.646, 9.378, 15.327], [5.991, 3.773, 17.452], [3.193, 2.722, 17.517], [8.126, 1.674, 17.625], [6.66, 6.55, 17.459], [3.974, 5.624, 17.425], [1.196, 4.678, 17.57], [7.458, 9.591, 17.599], [4.757, 8.703, 17.565], [1.816, 7.569, 17.511], [5.357, 0.872, 17.571], [2.644, 10.497, 17.578], [5.048, 2.466, 19.908], [2.283, 1.489, 19.908], [7.121, 0.511, 19.908], [5.739, 5.399, 19.908], [2.974, 4.421, 19.908], [7.812, 3.444, 19.908], [6.43, 8.331, 19.908], [3.665, 7.354, 19.908], [8.504, 6.376, 19.908], [4.356, 10.286, 19.908], [1.592, 9.309, 19.908], [6.2, 3.77, 22.222], [3.435, 2.792, 22.222], [8.273, 1.814, 22.222], [6.891, 6.702, 22.222], [4.126, 5.724, 22.222], [1.361, 4.747, 22.222], [7.582, 9.634, 22.222], [4.817, 8.657, 22.222], [2.052, 7.68, 22.222], [5.508, 0.837, 22.222], [2.744, 10.612, 22.222]]}, "notes_on_the_results": {"warnings": ["The ceramic itself would cleave for less than the work of adhesion, at 2.95 J/m².", "By PET-MAD's energies of known phases, these two would react, by 0.64 eV an atom. This is their contact before any new phase has grown."]}, "run_times": ["search of a film's placings with PET-MAD (104 atoms): 77 s on 16 vCPUs (AMD EPYC).", "r²SCAN+rVV10 relaxation of a slab, 5 runs (44 to 104 atoms): 34 to 283 s each on 16 vCPUs (AMD EPYC, Intel Xeon)."]}